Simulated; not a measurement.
{"property": "charge levels of a point defect", "host": "bulk hexagonal BN", "formula": "BN", "space_group": "P6_3/mmc", "defect": "an interstitial H", "symbol": "H_i", "method": "The defects' values and the gaps are calculated by DFT, and not measured. The main ones are the hybrid HSE06's, with PBE0's and r²SCAN's beside them where those were obtained. The program is the DFT code, a plane-wave PAW code, at 420 eV, with one mean-value k-point in each supercell. In every functional the cell is held at the measured lattice, and the host's sites and the distances between them are r²SCAN's. At each charge r²SCAN relaxed many starts in the small cell (sites, bonds made or broken, spins and random moves), and the best of those in the main cell. HSE06 then relaxed the best few at the charges that might be stable, with further starts where a carrier might settle on one atom. PBE0, whose gap is wider, relaxed HSE06's lowest states again. Charged cells have Kumagai and Oba's correction (Phys. Rev. B 89, 195205), by our own code, with the static permittivity. Band edges are the perfect crystal's in the same functional, a hybrid's from a coarse mesh plus r²SCAN's change to a fine one, and they aren't shifted to the measured gap. As a check of the size, r²SCAN's lowest structures were relaxed again in the large cell. There is no spin–orbit coupling, dispersion term or vibrational energy. Each run's spin is collinear and fixed. Open shells with no net spin were tried only on dangling bonds in a covalent crystal, or where some moments had turned over by themselves. Holes on separate anions were mostly tried only with parallel spins, so their net spin is undecided.", "known_error": "Against 60 measured levels of pairs, most of them in Si and none a deep one in an oxide, this method's HSE06 missed by 0.09 eV on average and by at most 0.42, so close levels or spins may be in the wrong order, and 14 of the 60 came out metastable or at or beyond a band's edge. Against 18 measured binding energies HSE06 missed by 0.21 eV on average and by at most 0.74, nearly always binding too strongly. Other functionals' values weren't checked against measurements. Levels in wide-gap oxides and nitrides are probably less sure, since they move with the share of exact exchange. The large cell moved about 95% of r²SCAN's levels and bindings by 0.09 eV or less, though it tends to move a layered host's further. Searching 61 defects again, with three times the random moves, found a lower state in HSE06 for 5 of them, by 0.2 to 0.5 eV, and at 7 of 183 stable charges.", "definitions": "Each charge has the lowest sites, shape and spin that were found for it, so a level may join states on unlike sites. Levels are thermodynamic. Stable charges, structures and unlabelled values are HSE06's. A level at or just beyond an edge is of a localised state, and may lie inside the real gap, above all where HSE06's is too narrow. Another functional's values are for the same charges, from its own valence band, and may lie outside its own gap. They're left out where no such state was obtained in it, or its lowest isn't counted. A state isn't counted if a carrier has over 30% of its weight spread on the far half of the atoms, so shallow, hydrogen-like levels are missing, and such a donor or acceptor shows as charged across the gap. Nor is one in which the host breaks down at an extreme charge, by joining its anions with more holes than the parts bring or by further atoms leaving their sites, though most that have a milder charge's shape do count, as do most pairs with v_O at +2. Such states weren't searched in full. A state's energy is its cell's less the perfect cell's, with its electrons exchanged at the valence band's top and no reservoir for its atoms. Its nearest atoms are in Å from its middle. An atom's moment is the spin in its share of the cell, which can be a neighbour's dangling bond's. A small v is a vacancy.", "notes_with_values_in_HSE06_unless_they_name_another_method": ["Some of these results are doubtful; see the notes after them."], "band_gap_eV": {"HSE06": 5.55, "PBE0": 6.3, "r2SCAN": 4.79}, "stable_charges_in_HSE06": [1, -1], "charge_transition_levels": [{"transition": "(+1/-1)", "above_valence_band_eV": {"HSE06": 3.05, "PBE0": 3.42, "r2SCAN": 2.46, "r2SCAN_in_the_large_cell": 2.46}, "below_conduction_band_in_HSE06_eV": 2.5}], "levels_of_metastable_charges_between": [{"transition": "(+1/0)", "above_valence_band_eV": {"HSE06": 3.61, "PBE0": 4.0, "r2SCAN": 2.9, "r2SCAN_in_the_large_cell": 2.89}, "below_conduction_band_in_HSE06_eV": 1.94}, {"transition": "(0/-1)", "above_valence_band_eV": {"HSE06": 2.48, "PBE0": 2.85, "r2SCAN": 2.02, "r2SCAN_in_the_large_cell": 2.03}, "below_conduction_band_in_HSE06_eV": 3.07}], "states": [{"method": "HSE06", "charge": 1, "stable_for_fermi_levels_eV": [0.0, 3.05], "net_spin_μB": 0, "structure": "One H lies between the sites, with 1 N at 1.04 Å.", "energy_eV": {"HSE06": -16.793}, "of_which_Kumagai_Oba_correction_eV": 0.366, "nearest_atoms": ["H 0.00 0.00 0.00", "N 0.00 0.00 -1.04", "B 1.31 0.75 -1.28", "B -1.31 0.75 -1.28", "B 0.00 -1.52 -1.27"]}, {"method": "HSE06", "charge": 0, "stable_for_fermi_levels_eV": null, "net_spin_μB": 1, "structure": "One H lies between the sites, with 1 B at 1.37 Å. Its largest moments, in μB, are 0.43 on H.", "energy_eV": {"HSE06": -13.179}, "of_which_Kumagai_Oba_correction_eV": 0}, {"method": "HSE06", "charge": -1, "stable_for_fermi_levels_eV": [3.05, 5.55], "net_spin_μB": 0, "structure": "One H lies between the sites, with 1 B at 1.21 Å.", "energy_eV": {"HSE06": -10.699}, "of_which_Kumagai_Oba_correction_eV": 0.335, "nearest_atoms": ["H 0.00 0.00 0.00", "B 0.00 0.00 1.21"]}], "search": {"charges_tried": [-3, -2, -1, 0, 1, 2, 3], "r2SCAN_relaxations_in_the_small_cell": 276, "r2SCAN_relaxations_in_the_main_cell": 18, "HSE06_relaxations": 4}, "host_crystal": {"lattice": "measured (Wyckoff, Crystal Structures, volume 1, 1963), with the atoms relaxed in r²SCAN", "primitive_cell_Å": ["2.5040 0.0000 0.0000", "-1.2520 2.1685 0.0000", "0.0000 0.0000 6.6610"], "atoms_Å": ["B 0.0000 1.4457 1.6652", "B 1.2520 0.7228 4.9958", "N 0.0000 1.4457 4.9958", "N 1.2520 0.7228 1.6652"], "static_permittivity_in_r2SCAN_xx_yy_zz": [6.2, 6.2, 3.1], "supercells": {"small": {"atoms": 96, "nearest_image_Å": 10}, "main": {"atoms": 168, "nearest_image_Å": 12.8, "matrix": [[-2, 3, -1], [-2, 3, 1], [5, 3, -1]], "k_point": [0.23, 0.27, 0.25]}, "large": {"atoms": 344, "nearest_image_Å": 15.9}}}, "notes_on_the_results": {"notes_with_values_in_HSE06_unless_they_name_another_method": ["No state of H_i(-2) was found, as each relaxation that ended had changed it into other defects or distorted the whole cell."]}, "run_times": ["search of many r²SCAN relaxations, four at a time, in the small cell, 7 runs (97 atoms): 232 to 842 s each on 16 vCPUs (AMD EPYC).", "r²SCAN relaxation, in the main cell, 19 runs: 29 to 136 s each on 8 vCPUs (AMD EPYC).", "HSE06 band edges, in the primitive cell (4 atoms): 6 s on 32 vCPUs (AMD EPYC).", "r²SCAN band edges, in the primitive cell, 2 runs (4 atoms): 7 s each on 32 vCPUs (AMD EPYC).", "HSE06 relaxation, in the main cell, 5 runs: 5 to 8 s each on one H100.", "HSE06 relaxation, in the main cell, which ended unfinished: 18 s on one H100.", "r²SCAN relaxation, in the large cell, 4 runs: 4 to 6 s each on one H100.", "PBE0 relaxation, in the main cell, 4 runs: 4 to 7 s each on one H100.", "PBE0 band edges, in the primitive cell (4 atoms): 7 s on 32 vCPUs (AMD EPYC)."]}